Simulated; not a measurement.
{"formula": "ScHf5N6", "space_group": "C2/m", "property": "Bader charges", "method": {"name": "r²SCAN, with Bader's analysis of the density", "program": "our DFT code", "known_error": "In our tests on over 100 crystals, our DFT code's and VASP's mean charges of an element differed by 0.01 e in the median, and by about 0.3 e at most, in perchlorates, where our DFT code's match a calculation with all the electrons."}, "notes": ["A Bader charge is not an oxidation state: in a salt it's usually smaller, and in an alloy it also counts how the atoms share the space.", "Our own script averages the atoms' charges, and gives any maximum of the density on a bond between two like atoms of a non-metal or metalloid to those atoms.", "Electrons between the atoms, as in an electride, count as an atom's unless the density has a maximum there.", "The values leave out spin–orbit coupling."], "structure": {"cell": {"a": 5.533, "b": 9.583, "c": 5.533, "beta": 109.45}, "sites": [["Sc", "2a", 0, 0, 0], ["Hf", "2d", 0, 0.5, 0.5], ["Hf", "4g", 0, 0.3336, 0], ["Hf", "4h", 0, 0.1644, 0.5], ["N", "4i", 0.2502, 0, 0.7518], ["N", "8j", 0.2496, 0.3332, 0.7487]], "relaxed_in": "r²SCAN", "starting_structure": "a calculated one from the Alexandria database"}, "values": {"mean_charges_e": {"Sc": 1.74, "Hf": 2.06, "N": -2.01}, "mean_basin_volumes_Å3": {"Sc": 8.8, "Hf": 11.1, "N": 12.4}}, "ground_state": {"method": "r²SCAN", "program": "our DFT code", "energy_above_hull_meV_per_atom": 14, "magnetic_order": "none"}, "run_times": {"this_property": ["Our DFT code, r²SCAN single point with Bader charges (12 atoms, 9×9×9 k-mesh): 15 s on 16 vCPUs (AMD EPYC)."]}}